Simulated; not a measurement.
{"title": "HCl splitting its H–Cl bond, from starts over TiCl and O, on bare anatase TiO₂(101) (after 1 HCl)", "sort": "a cation's further halogenation", "process": "chemical etching, by neutral molecules or atoms in a vacuum, with no ions, light or solvent", "equation": "*TiCl + HCl(g) → *TiCl–Cl + H (on 1 O)", "notation": "A star marks an atom that is bound to the rest of the solid, a dot a dangling bond, and (g) one molecule or atom in the gas. A cation is written with every halogen that touches it, shared ones included, and without its other anions, so that isn't its valence.", "surface": "bare anatase TiO₂(101). The surface had already been through *Ti + *O + HCl(g) → *Ti–Cl + *O–H. Each earlier step gave the lowest such product that a search found, whatever its barrier.", "molecules": ["HCl, hydrogen chloride"], "series": [{"series": "A molecule parts over two of the surface's atoms (the etchant: HCl; the proton's relay: none; the earlier steps: 1 × HCl on one cation; the atoms to which its halves are drawn: a cation and O)", "what_changes": "the surface and its site", "here": "bare anatase TiO₂(101); Ti and O"}, {"series": "A molecule parts over two of the surface's atoms (the etchant: HCl; the proton's relay: none; the surface: bare anatase TiO₂(101); the atoms to which its halves are drawn: Ti and O; the earlier steps' gas: HCl)", "what_changes": "the number of earlier steps on that atom", "here": "1"}, {"series": "A molecule parts over two of the surface's atoms (the etchant: HX; the proton's relay: none; the surface: bare anatase TiO₂(101); the earlier steps: 1 × HX on one Ti; the atoms to which its halves are drawn: Ti and O)", "what_changes": "the halogen X", "here": "Cl"}], "method": {"slab": "The slab was cut from the bulk crystal, with 4 corrugated layers, of which the lowest is held. Its back is bare and relaxed. For this record DFT relaxed all but the 36 held atoms of the slab's 146 (Ti₄₈HO₉₆Cl), in a periodic cell of 11.33 by 10.25 Å at 90° (1.16 nm²) that is 27.5 Å high.", "dft": "Plane-wave PAW DFT, with a cutoff of 540 eV (around which the plane waves fade out), the Γ point alone, Gaussian smearing of 0.01 eV and a dipole correction. Each gas is one molecule in a box, at the same cutoff. Structures were converged on r²SCAN+rVV10's own forces, to 0.03 eV/Å unless a doubt says otherwise, by our optimiser, in which a learned potential only chooses the next point. Each energy is then a single point with a search for lower electronic states, magnetic ones included. The values in HSE06-D3(BJ), rev-vdW-DF2, RPBE and ωB97M-V are such single points on r²SCAN+rVV10's structures, and not those methods' own minima or saddles. RPBE has no dispersion term, so can put a state that dispersion binds, as it does a large adsorbed molecule, far too high.", "search": "Paths were searched with the potential PET-MAD (PET-MAD-S 1.6, learned from r²SCAN without spin), with D3(BJ) added. From 6 choices of reacting atoms it relaxed 107 poses with the bonds half made, tried to climb from 16 of them to saddles, and drove the bonds from 10 other starts, and found 24 paths, repeats included. The choices were of these sorts: over two bonded atoms; over two atoms that aren't bonded. 4 of the lowest paths were then tried in DFT. The record gives one that runs downhill from the gas if there is one, and otherwise the lowest, preferring those without side reactions. Each saddle has a negative curvature in DFT, and was followed down on both sides. A lower path, or another reaction altogether, may exist. Any barrier between the gas and the path's start wasn't searched for in DFT. Beside those counts, a second search from 39 new starts, with another learned potential, offered DFT one further path.", "zero_point_terms": "They are harmonic, from the vibrations of 12 atoms at and around the reacting bonds, with all the others held.", "warnings": "The optimiser's points go through the program's interface for dynamics, which can warn of a trajectory's energy whenever the search jumps to an unrelated structure. A real change of electronic state at a given structure shows against its single point, and is then listed as a doubt."}, "known_errors": ["This sort of step hasn't been checked against measurements. Where 17 saddles from the same search were set against experiments, mostly for small molecules on silicon and metals, r²SCAN+rVV10's energy from the gas was off by 0.38 eV on average (70% of their mean size), and too low in 16.", "In a random 44 steps with a whole barrier, a harder search from another seed moved that by a mean 0.04 eV (3%), and lowered no highest saddle by over 0.05 eV, but in two it found only a barrier 0.3 or 0.5 eV (5 or 48%) higher. Of eight with a partial or stray path, it lowered one by 1.05 eV (75% of those barriers' mean). Of 11 with no barrier, it gave a saddle in one. ", "Energies are electronic ones, extrapolated to no smearing, with no zero-point, thermal or entropy terms and no spin–orbit coupling. They hold for this slab and coverage, and the slab's size wasn't varied for this case.", "A surface that earlier steps prepared may not be in its lowest form. "], "doubts": ["Some of these results are doubtful; see the notes after them."], "reacting_bonds": {"mechanism_searched": "The molecule's Cl goes to Ti. Its H is drawn towards O, but may end elsewhere.", "site_and_mechanism": "over two atoms that aren't bonded", "bonds_to_form": ["Ti133–Cl147"], "bonds_to_break": ["Cl147–H148"], "pairs_that_the_search_drew_together": ["O144–H148"]}, "outcome": "One saddle was found on the path. The reacting atom loses a halogen on the way, so the path doesn't end in the named product.", "values": [{"quantity": "barrier, for a later part of the step, on a path to another product", "definition": "The energy of the saddle less that of the adsorbed complex. The path itself starts 0.12 eV above the latter, and no barrier between those two was calculated.", "eV": {"r²SCAN+rVV10": 0.14, "HSE06-D3(BJ)": 0.18, "rev-vdW-DF2": 0.12, "RPBE": 0.15, "ωB97M-V": 0.19}, "agreement": "The slab's 4 methods with dispersion span 0.07 eV, or 50% of r²SCAN+rVV10's value.", "zero_point_term_to_add_eV": {"r²SCAN+rVV10": -0.03}}, {"quantity": "saddle's energy from the gas, for a later part of the step, on a path to another product", "definition": "The energy of the saddle less that of the reactants apart. It's negative where the saddle lies below the gas's level.", "eV": {"r²SCAN+rVV10": -0.61, "HSE06-D3(BJ)": -0.55, "rev-vdW-DF2": -0.51, "RPBE": 0.04, "ωB97M-V": -0.45}, "agreement": "The slab's 4 methods with dispersion agree on the sign, and span 0.16 eV, or 26% of r²SCAN+rVV10's value. RPBE, without dispersion, has the opposite sign to r²SCAN+rVV10.", "zero_point_term_to_add_eV": {"r²SCAN+rVV10": 0.02}}, {"quantity": "reverse barrier, for a part of the step, with further reactions", "definition": "The energy of the saddle less that of the path's end. It isn't that of the equation as written, since other bonds have changed too (in the path's end, Ti133–Cl145 parted).", "eV": {"r²SCAN+rVV10": 0.52, "HSE06-D3(BJ)": 0.55, "rev-vdW-DF2": 0.44, "RPBE": 0.46, "ωB97M-V": 0.62}, "agreement": "The slab's 4 methods with dispersion span 0.18 eV, or 35% of r²SCAN+rVV10's value.", "zero_point_term_to_add_eV": {"r²SCAN+rVV10": -0.12}}, {"quantity": "adsorption energy", "definition": "The energy of the adsorbed complex less that of the reactants apart. It's negative where the gas binds, before it reacts. Only places near the reacting sites were searched.", "eV": {"HSE06-D3(BJ)": -0.73, "rev-vdW-DF2": -0.62, "RPBE": -0.11, "ωB97M-V": -0.64}, "zero_point_term_to_add_eV": {"r²SCAN+rVV10": 0.05}}, {"quantity": "reaction energy, with further reactions", "definition": "The energy of the path's end less that of the reactants apart. It's negative where the step releases energy. The product is the minimum in which this path ends, and may not be the lowest. It isn't that of the equation as written, since other bonds have changed too (in the path's end, Ti133–Cl145 parted).", "eV": {"r²SCAN+rVV10": -1.13, "HSE06-D3(BJ)": -1.11, "rev-vdW-DF2": -0.95, "RPBE": -0.42, "ωB97M-V": -1.07}, "agreement": "The slab's 4 methods with dispersion agree on the sign, and span 0.18 eV, or 16% of r²SCAN+rVV10's value. RPBE, without dispersion, has the same sign as r²SCAN+rVV10.", "zero_point_term_to_add_eV": {"r²SCAN+rVV10": 0.14}}], "states": {"about": "All of these are r²SCAN+rVV10's, unless a key names another method. An atom's number is its place in the cell, and a bonded neighbour is any atom within about 1.3 times the sum of the covalent radii, which at a saddle can be a mere contact. Energies count from the surface before the step, with any arriving gas far away. An imaginary wavenumber is from DFT's curvature along a direction that the optimiser's model gave, so its size is a lower limit. Stiff vibrations are the harmonic ones above 1300 cm⁻¹, of the atoms around the reacting bonds alone. A slab's gap and edges are those of the whole thin slab at its k-points, surface states and underside included, so they aren't the material's own. Where a molecule has no bound empty level, its LUMO is a state of its box. The dipole is the whole cell's, and is positive where its positive end is on top.", "in_order": [{"state": "the surface before the step", "is": "a minimum", "bonded_neighbours_Å": {"Ti133": "O139 1.81, O127 1.95, O128 2.01, O109 2.04, O123 2.11, Cl145 2.31", "O144": "Ti138 1.82, Ti120 1.84"}, "bader_charges_e": {"Ti133": 2.31, "O144": -1.04}, "gap_eV": {"r²SCAN+rVV10": 2.57, "HSE06-D3(BJ)": 3.57}, "band_edges_from_the_vacuum_eV": {"r²SCAN+rVV10": {"highest_filled": -7.82, "lowest_empty": -5.24}, "HSE06-D3(BJ)": {"highest_filled": -8.42, "lowest_empty": -4.85}}, "dipole_e_Å": -0.18}, {"state": "the arriving gas", "is": "a molecule of HCl", "lengths_Å": {"Cl147–H148": 1.28}, "stiff_vibrations_per_cm": [2974], "bonded_neighbours_Å": {"Cl147": "H148 1.28", "H148": "Cl147 1.28"}, "bader_charges_e": {"Cl147": -0.29, "H148": 0.29}, "homo_lumo_gap_eV": {"r²SCAN+rVV10": 7.77, "HSE06-D3(BJ)": 8.29}}, {"state": "the adsorbed complex", "is": "a minimum off the path, the lowest that was found with the gas whole, which may lie at another site", "lengths_Å": {"Cl147–H148": 1.37, "Cl147–Ti134": 2.67, "H148–Cl145": 1.89}, "stiff_vibrations_per_cm": [1864], "bonded_neighbours_Å": {"Ti134": "O140 1.83, O110 1.83, O130 1.95, O128 1.95, O125 2.07, Cl147 2.67", "Cl145": "Ti133 2.46", "Cl147": "H148 1.37, Ti134 2.67", "H148": "Cl147 1.37"}, "bader_charges_e": {"Ti134": 2.31, "Cl145": -0.63, "Cl147": -0.44, "H148": 0.4, "sum over the atoms from the gas": -0.04}, "gap_eV": {"r²SCAN+rVV10": 2.79, "HSE06-D3(BJ)": 3.82}, "dipole_e_Å": -0.2, "other_bonds_since_the_reactants": "Ti134–Cl147 formed"}, {"state": "the path's start", "is": "a minimum", "energy_eV": -0.63, "lengths_Å": {"Ti133–Cl147": 2.82, "Cl147–H148": 1.33, "O144–H148": 1.78}, "other_bonds_since_the_reactants": "Ti134–Cl145 formed, and Ti133–Cl145 parted"}, {"state": "the saddle", "is": "a saddle", "energy_eV": -0.61, "lengths_Å": {"Ti133–Cl147": 2.74, "Cl147–H148": 1.43, "O144–H148": 1.43}, "angles_deg": {"H148–Cl147–Ti133": 93}, "imaginary_wavenumber_per_cm": 262, "bonded_neighbours_Å": {"Ti133": "O139 1.83, O109 1.84, O128 1.94, O127 1.96, O123 2.07, Cl147 2.74", "O144": "Ti138 1.87, Ti120 1.93", "Cl147": "H148 1.43, Ti133 2.74", "H148": "Cl147 1.43"}, "bader_charges_e": {"Ti133": 2.31, "O144": -1.12, "Cl147": -0.51, "H148": 0.48, "sum over the atoms from the gas": -0.03}, "gap_eV": {"r²SCAN+rVV10": 2.54, "HSE06-D3(BJ)": 3.52}, "dipole_e_Å": -0.25, "other_bonds_since_the_reactants": "Ti134–Cl145 formed, and Ti133–Cl145 parted"}, {"state": "the path's end", "is": "a minimum", "energy_eV": -1.13, "lengths_Å": {"Ti133–Cl147": 2.3, "Cl147–H148": 2.43, "O144–H148": 0.97}, "stiff_vibrations_per_cm": [3590], "bonded_neighbours_Å": {"Ti133": "O139 1.82, O128 1.94, O127 1.98, O109 2.04, O123 2.13, Cl147 2.30", "O144": "H148 0.97, Ti138 1.96, Ti120 2.06", "Cl147": "Ti133 2.30", "H148": "O144 0.97"}, "bader_charges_e": {"Ti133": 2.31, "O144": -1.24, "Cl147": -0.61, "H148": 0.63, "sum over the atoms from the gas": 0.02}, "gap_eV": {"r²SCAN+rVV10": 2.46, "HSE06-D3(BJ)": 3.41}, "dipole_e_Å": -0.27, "other_bonds_since_the_reactants": "Ti134–Cl145 formed, and Ti133–Cl145 parted"}]}, "structures": {"about": "Positions in Å of the reacting groups and the atoms that hold them, with the vacuum along +z. The minima and saddles are r²SCAN+rVV10's. The slab is periodic in its plane, so two bonded atoms may be printed a cell apart.", "the path's start": "O109 1.84 2.02 16.49; Ti120 0.01 -1.25 17.30; O123 1.89 -0.88 17.31; O127 -0.02 0.55 18.10; O128 3.76 0.59 18.02; Ti133 1.87 1.05 18.03; Ti138 0.01 -4.03 17.95; O139 1.90 2.69 18.85; O144 0.09 -2.40 18.80; Cl147 1.73 -0.38 20.46; H148 1.03 -1.35 19.88", "the saddle": "O109 1.85 2.03 16.52; Ti120 0.01 -1.22 17.25; O123 1.89 -0.86 17.26; O127 -0.03 0.56 18.07; O128 3.76 0.59 18.04; Ti133 1.87 1.05 18.07; Ti138 0.02 -4.01 17.95; O139 1.90 2.69 18.87; O144 0.14 -2.36 18.80; Cl147 1.65 -0.48 20.34; H148 0.90 -1.50 19.66", "the path's end": "O109 1.86 2.05 16.54; Ti120 0.05 -1.15 17.20; O123 1.89 -0.86 17.31; O127 -0.02 0.59 18.04; O128 3.78 0.62 18.00; Ti133 1.90 1.02 18.30; Ti138 0.02 -4.09 17.89; O139 1.91 2.74 18.89; O144 0.09 -2.38 18.84; Cl147 1.83 -0.04 20.34; H148 0.66 -2.01 19.54"}, "notes_on_the_results": {"doubts": ["By the path's end, Ti133–Cl145 parted too. The search didn't ask for that, and the energies include it.", "By the path's start Cl145 has already moved by over 1 Å, with Ti134–Cl145 formed, and Ti133–Cl145 parted. No saddle was located for that, and one may lie higher."]}, "run_times": ["search for the lowest product with the learned potential PET-MAD and D3(BJ), 2 runs (146 to 148 atoms): 343 to 793 s each on 16 vCPUs (AMD EPYC, Intel Xeon).", "r²SCAN+rVV10 relaxation, with the learned potential PET-MAD choosing the steps, 8 runs (144 to 148 atoms): 46 to 108 s each on 16 vCPUs (AMD EPYC).", "r²SCAN+rVV10 single point, with a search for lower electronic states, 11 runs (144 to 148 atoms): 75 to 187 s each on 16 vCPUs (AMD EPYC, Intel Xeon).", "r²SCAN+rVV10 relaxation of a molecule in the DFT code, with the learned potential PET-MAD choosing the steps (2 atoms): 11 s on 8 vCPUs (AMD EPYC).", "r²SCAN+rVV10 single point of a molecule in the DFT code, with a search for lower electronic states (2 atoms): 15 s on 8 vCPUs (AMD EPYC).", "relaxations with the learned potential PET-MAD and D3(BJ) (146 atoms): 702 s on 8 vCPUs (AMD EPYC).", "search for the step's paths with the learned potential PET-MAD and D3(BJ) (148 atoms): 4,071 s on 16 vCPUs (AMD EPYC).", "starts for a second search with the learned potential PET-MAD and D3(BJ) (148 atoms): 787 s on 8 vCPUs (AMD EPYC).", "searches for saddles and their ends with a learned potential, and not DFT (148 atoms): 99 s on one shared H100.", "single points on a second search's paths with the learned potential PET-MAD and D3(BJ) (148 atoms): 90 s on 4 vCPUs (AMD EPYC).", "r²SCAN+rVV10 search for saddles and their ends in the DFT code, with the learned potential PET-MAD choosing the steps (148 atoms): 783 s on 16 vCPUs (AMD EPYC).", "rev-vdW-DF2 single point of a molecule in the DFT code, with a search for lower electronic states (2 atoms): 12 s on 8 vCPUs (AMD EPYC).", "RPBE single point of a molecule in the DFT code, with a search for lower electronic states (2 atoms): 6 s on 8 vCPUs (AMD EPYC).", "HSE06-D3(BJ) single point of a molecule in the DFT code, with a search for lower electronic states (2 atoms): 14 s on 8 vCPUs (AMD EPYC).", "ωB97M-V single point of a molecule in the DFT code, with a search for lower electronic states (2 atoms): 33 s on 8 vCPUs (AMD EPYC).", "rev-vdW-DF2 single point, with a search for lower electronic states (146 atoms): 119 s on 16 vCPUs (Intel Xeon).", "RPBE single point, with a search for lower electronic states (146 atoms): 81 s on 16 vCPUs (Intel Xeon).", "HSE06-D3(BJ) single point, with a search for lower electronic states (146 atoms): 17 s on one H200.", "ωB97M-V single point, with a search for lower electronic states (146 atoms): 35 s on one H200.", "rev-vdW-DF2 single points on 3 structures in the DFT code, with a search for lower electronic states (148 atoms): 134 s on 16 vCPUs (AMD EPYC).", "RPBE single points on 3 structures in the DFT code, with a search for lower electronic states (148 atoms): 148 s on 16 vCPUs (Intel Xeon).", "HSE06-D3(BJ) single points on 3 structures in the DFT code, with a search for lower electronic states (148 atoms): 57 s on one H200.", "ωB97M-V single points on 3 structures in the DFT code, with a search for lower electronic states (148 atoms): 101 s on one H200.", "r²SCAN+rVV10 force constants by finite differences in the DFT code, 4 runs (146 to 148 atoms): 566 to 1,434 s each on 16 vCPUs (AMD EPYC, Intel Xeon).", "r²SCAN+rVV10 force constants by finite differences in the DFT code (2 atoms): 27 s on 8 vCPUs (AMD EPYC)."]}